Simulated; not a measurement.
{"formula": "Mg4MnSe5", "space_group": "I-4", "property": "altermagnetism and spin splitting", "method": {"name": "r²SCAN+rVV10", "program": "dft", "known_error": "Its classing of a given order agreed with a second analysis for all 137 antiferromagnets in our tests, so it is as sure as the calculated order and structure."}, "notes": ["These values belong to the calculated collinear order, which may well not be the real one, and another order would have others.", "The remaining notes are on the crystal's structure and ground state.", "Without a U, the gap in r²SCAN+rVV10 of a compound with moments on an open d shell can be several times too narrow.", "r²SCAN+rVV10 can choose the wrong magnetic order, or give one to a crystal that really has none."], "caution": "The crystal's structure or ground state is in some doubt; see the notes after the results.", "values": {"is_altermagnet": false, "largest_spin_moment_within_a_sphere_μB": 4.32}, "structure": {"cell": {"a": 9.348, "c": 5.913}, "sites": [["Mg", "8g", 0.1002, 0.2994, 0.4993], ["Mn", "2a", 0, 0, 0], ["Se", "2c", 0, 0.5, 0.25], ["Se", "8g", 0.0988, 0.8013, 0.7525]], "relaxed_in": "r²SCAN+rVV10", "starting_structure": "a calculated one, made by putting other elements into a structure from the Materials Project or the Crystallography Open Database and relaxing it with the learned potential PET-OMat"}, "ground_state": {"method": "r²SCAN+rVV10", "program": "dft", "energy_above_hull_meV_per_atom": 31, "magnetic_order": "antiferromagnetic", "kind_of_order_is_decided_in_this_method": false}, "notes_on_the_results": {"notes": ["In the calculated order, spins are opposed in all of the Mn–Mn pairs at 5.91 Å and in half at 7.24 Å. The real crystal's pattern can be another.", "It isn't an altermagnet, since a translation takes one spin's atoms to the other's, which makes the two spins' bands the same at every k-point. None of the orders that were searched is one.", "The remaining notes are on the crystal's structure and ground state.", "The magnetic order is undecided, since the lowest states are too close to rank with confidence.", "The gap depends on the order: in r²SCAN+rVV10 and on the same k-points, another state, with a net moment of 5.0 μB per formula unit, has a gap that is 0.21 eV narrower."]}}